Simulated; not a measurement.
{"material": "TaIr₃ on AlGaN₂(10-10)", "family": "contacts to nitride semiconductors", "design": {"semiconductor": "AlGaN2", "face": "(10-10)", "contact": "TaIr3"}, "name": "TaIr₃ on AlGaN₂(10-10)", "semiconductor": "AlGaN2", "semiconductor_face": "(10-10)", "contact": "TaIr3", "contact_structure": "relaxed from COD 1538001", "contact_space_group": "Pm-3m", "spin": "none, so any magnetic order is left out", "terminating_element": null, "segregated_element": null, "method": "Periodic cells of alternating semiconductor and contact, each with two interfaces and its own orientation of the contact, which takes the strain. The learned potential PET-MAD chose each cell's endings and arrangement. Our DFT code then relaxed all but the semiconductor's middle in r²SCAN (PAW, 480 eV). A barrier joins r²SCAN's Fermi level to the bulk's HSE06 band edges through the electrostatic potential in that middle, with spin–orbit coupling in the valence edge. It is the named face's, and the interface energy is the mean of that face's and the opposite one's. The interface energy is against the bulk semiconductor and the strained contact, whose strain energy is the learned potential's, at the chemical potentials given, which are in the middle of any range that is left free, and against the pure element for any added atoms. That with no reservoir has each cell at the potentials that favour it least, of those that the two crystals allow with the difference between the two mixed elements held as given. A relaxation has settled once its forces are under 0.12 eV/Å and the next step promises under 0.03 eV, or once they are under 0.35 eV/Å and two steps have gained under 0.03 eV.", "check_against_measurements": {"summary": "This method failed its comparison with measurements on such contacts. Against published electron barriers of 13 contacts on GaN and AlN, it was 1.16 eV off (root mean square), though studies of n-type and p-type layers differ by more than that among themselves. Within one study, the difference between two contacts was 1.00 eV off, which is worse than the 0.42 eV of predicting none. AlGaN₂, BN, most compounds and interface energies are unchecked. That comparison came before the search was made to favour stoichiometric faces, and a rerun of most of its cases was still worse than predicting none. The calculated gaps of GaN and AlN are 3.15 and 5.61 eV, against a measured 3.43 (Liu et al., MRS Proceedings) and 6.02 (Physical Review B 82, 075208, 2010). So these values are this method's, and aren't known to be a real contact's.", "properties": {}}, "notes": ["with one cell, the barrier is that of the arrangement found, and another search could give a different one", "this face is nonpolar, but the ordered crystal's two sides differ, so the barrier is one side's, and is rough, as the potential's slope in the semiconductor's middle is followed in a straight line to the face", "every interface is clean and at 0 K; the search lets the outer 3 to 4 Å of each crystal mix, which for a reactive metal can take up most or all of the contact, as that may be only 11 Å thick", "the search is short and can miss the lowest arrangement, and the barriers have no image lowering or band bending", "the k-mesh is shifted to leave out the zone's centre, so states at a band's very edge aren't sampled; a negative barrier means that the Fermi level lies in the band, and its size is rough", "VASP supplied the band edges' small steps from the k-mesh to the true extrema, and the spin–orbit shift", "the two mixed elements' chemical potentials differ as the energies of formation of AlN and GaN do, or as nearly as the contact allows", "in choosing the cells, any more or less N than a stoichiometric face has was priced at whichever end of the semiconductor's range of chemical potentials favours it least", "AlGaN₂ is an ordered crystal, which stands for the alloy with equal parts"], "electron_barrier_eV": 1.83, "hole_barrier_eV": 2.35, "hse06_band_gap_eV": 4.18, "interface_energy_J_per_m2": 2.55, "interface_energy_with_no_reservoir_J_per_m2": 2.88, "values_are": "means over the cells", "cells_without_a_result": 0, "barrier_standard_error_eV": 0.27, "barrier_standard_error_is": "from the 0.27 eV by which such a contact's cells usually scatter", "chemical_potentials_against_the_elements_eV": {"Al": -2.6, "Ga": -0.65, "N": -0.65, "Ta": -1.5, "Ir": -0.5}, "cells": [{"contact_face": "(110)", "contact_strains_percent": [6.8, -6.8], "area_angstrom2": 64.1, "formula": "Al36Ga41Ir38N76Ta14", "electron_barrier_eV": 1.83, "hole_barrier_eV": 2.35, "interface_energy_J_per_m2": 2.55, "rough_electron_barrier_at_the_opposite_face_eV": 1.93, "k_mesh": [4, 4, 1], "largest_force_eV_per_angstrom": 0.097, "relaxation_settled": true, "thickest_mixed_layer_angstrom": 0.4, "contact_atoms": 52, "contact_atoms_over_3.6_angstrom_from_the_semiconductors": 30, "structure_from_the_learned_potential": {"lattice_angstrom": [[6.291, 0.0, 0.0], [0.0, 10.195, 0.0], [2.483, 0.933, 39.001]], "species": ["Ir", "Ir", "Ir", "Ta", "Ta", "Ta", "Ir", "Ir", "Ir", "Ir", "Ir", "Ir", "Ir", "Ta", "Ir", "Ta", "Ta", "Ga", "Ga", "Ga", "Ga", "N", "N", "N", "N", "N", "N", "N", "N", "Al", "Al", "Al", "Al", "Ga", "Ga", "Ga", "Ga", "N", "N", "N", "N", "N", "Al", "N", "N", "N", "Al", "Al", "Al", "N", "Ga", "N", "N", "Ga", "Ga", "Ga", "N", "Al", "N", "Al", "N", "Al", "N", "Al", "N", "Ga", "N", "Ga", "N", "Ga", "N", "Ga", "N", "Al", "N", "Al", "N", "Al", "N", "Al", "N", "Ga", "N", "Ga", "N", "Ga", "N", "Ga", "N", "Al", "N", "Al", "N", "Al", "N", "Al", "N", "Ga", "N", "Ga", "N", "Ga", "N", "Ga", "N", "Al", "N", "Al", "N", "Al", "N", "Al", "N", "Ga", "N", "Ga", "N", "Ga", "N", "Ga", "N", "Al", "N", "Al", "N", "Al", "N", "Al", "N", "Ga", "N", "Ga", "N", "Ga", "N", "Ga", "N", "Al", "Al", "Al", "Al", "N", "N", "N", "N", "N", "Ga", "N", "Ga", "N", "Ga", "N", "Ga", "Al", "N", "Al", "N", "N", "Al", "Al", "N", "Ga", "N", "N", "Ga", "N", "N", "Ga", "Ga", "Ir", "Ta", "Ta", "Ir", "Ir", "Ga", "Ir", "Ir", "Ir", "Ir", "Ir", "Ir", "Ta", "Ta", "Ir", "Ta", "Ir", "Ir", "Ir", "Ir", "Ir", "Ir", "Ir", "Ir", "Ta", "Ta", "Ta", "Ir", "Ir", "Ir", "Ir", "Ir", "Ir", "Ir", "Ir", "Ir"], "cartesian_positions_angstrom": [[4.775, 5.595, -17.512], [2.735, 8.923, -17.405], [0.541, 2.244, -17.387], [0.539, 7.183, -17.404], [2.714, 3.951, -17.393], [4.782, 0.479, -17.329], [2.672, 6.365, -16.181], [0.556, 4.755, -16.164], [0.555, 9.558, -16.055], [2.701, 1.517, -16.059], [4.638, 8.068, -15.513], [4.919, 2.987, -15.459], [2.554, 3.968, -14.667], [2.852, 9.629, -14.64], [0.721, 7.12, -14.632], [0.358, 1.379, -14.584], [4.763, 5.561, -14.482], [0.398, 3.748, -13.378], [5.932, 8.824, -13.33], [3.47, 2.284, -13.214], [2.748, 7.305, -13.187], [3.3, 5.434, -13.127], [6.21, 5.669, -13.115], [3.189, 0.423, -13.047], [6.204, 0.534, -12.965], [0.054, 3.326, -11.431], [3.094, 8.212, -11.446], [3.225, 3.11, -11.42], [6.202, 8.389, -11.366], [3.182, 4.997, -11.315], [3.14, 10.122, -11.279], [6.282, 5.221, -11.262], [6.275, 0.067, -11.17], [1.603, 2.544, -10.515], [4.791, 2.552, -10.473], [1.507, 7.656, -10.482], [4.673, 7.633, -10.476], [1.605, 5.69, -10.445], [4.696, 5.684, -10.401], [1.593, 0.584, -10.389], [4.687, 0.594, -10.364], [1.589, 3.207, -8.677], [1.582, 5.103, -8.62], [4.743, 3.214, -8.65], [1.554, 8.307, -8.655], [4.692, 8.305, -8.646], [4.72, 5.105, -8.595], [1.577, 10.205, -8.581], [4.706, 10.201, -8.573], [0.008, 5.681, -7.72], [3.157, 2.548, -7.737], [3.142, 5.675, -7.709], [6.291, 0.584, -7.702], [0.02, 2.55, -7.728], [3.128, 7.638, -7.726], [6.274, 7.646, -7.728], [3.141, 0.584, -7.688], [3.144, 0.007, -5.883], [3.142, 8.306, -5.911], [3.145, 5.104, -5.892], [3.146, 3.21, -5.916], [0.001, 0.008, -5.888], [-0.002, 8.308, -5.912], [0.003, 5.108, -5.896], [0.003, 3.213, -5.912], [1.573, 7.647, -4.994], [1.573, 5.681, -4.994], [1.573, 2.55, -4.994], [1.573, 0.584, -4.994], [4.718, 7.647, -4.994], [4.718, 5.681, -4.994], [4.718, 2.55, -4.994], [4.718, 0.584, -4.994], [4.718, 0.012, -3.178], [4.718, 8.314, -3.178], [4.718, 5.109, -3.178], [4.718, 3.217, -3.178], [1.573, 0.012, -3.178], [1.573, 8.314, -3.178], [1.573, 5.109, -3.178], [1.573, 3.217, -3.178], [3.145, 7.647, -2.27], [3.145, 5.681, -2.27], [3.145, 2.55, -2.27], [3.145, 0.584, -2.27], [0.0, 7.647, -2.27], [0.0, 5.681, -2.27], [0.0, 2.55, -2.27], [0.0, 0.584, -2.27], [0.0, 0.012, -0.454], [0.0, 8.314, -0.454], [0.0, 5.109, -0.454], [0.0, 3.217, -0.454], [3.145, 0.012, -0.454], [3.145, 8.314, -0.454], [3.145, 5.109, -0.454], [3.145, 3.217, -0.454], [4.718, 7.647, 0.454], [4.718, 5.681, 0.454], [4.718, 2.55, 0.454], [4.718, 0.584, 0.454], [1.573, 7.647, 0.454], [1.573, 5.681, 0.454], [1.573, 2.55, 0.454], [1.573, 0.584, 0.454], [1.573, 0.012, 2.27], [1.573, 8.314, 2.27], [1.573, 5.109, 2.27], [1.573, 3.217, 2.27], [4.718, 0.012, 2.27], [4.718, 8.314, 2.27], [4.718, 5.109, 2.27], [4.718, 3.217, 2.27], [0.0, 7.647, 3.178], [0.0, 5.681, 3.178], [0.0, 2.55, 3.178], [0.0, 0.584, 3.178], [3.145, 7.647, 3.178], [3.145, 5.681, 3.178], [3.145, 2.55, 3.178], [3.145, 0.584, 3.178], [3.145, 0.012, 4.994], [3.145, 8.314, 4.994], [3.145, 5.109, 4.994], [3.145, 3.217, 4.994], [0.0, 0.012, 4.994], [0.0, 8.314, 4.994], [0.0, 5.109, 4.994], [0.0, 3.217, 4.994], [1.571, 7.652, 5.904], [1.573, 5.687, 5.904], [1.576, 2.55, 5.894], [1.575, 0.585, 5.909], [4.721, 7.648, 5.891], [4.715, 5.686, 5.901], [4.716, 2.55, 5.887], [4.716, 0.588, 5.902], [4.713, 10.204, 7.71], [4.708, 5.116, 7.709], [1.586, 10.208, 7.722], [1.571, 5.114, 7.712], [4.715, 3.222, 7.705], [4.726, 8.313, 7.713], [1.579, 3.217, 7.719], [1.572, 8.314, 7.742], [6.286, 0.582, 8.608], [6.283, 2.541, 8.578], [6.282, 5.697, 8.607], [3.162, 7.64, 8.607], [3.157, 0.592, 8.648], [3.16, 2.55, 8.616], [3.137, 5.681, 8.641], [6.28, 7.653, 8.641], [0.014, 10.224, 10.408], [6.291, 3.228, 10.386], [6.255, 5.108, 10.395], [3.233, 8.338, 10.412], [3.177, 3.223, 10.448], [3.174, 10.226, 10.486], [3.129, 5.115, 10.466], [6.254, 8.332, 10.498], [1.575, 2.548, 11.212], [1.567, 0.608, 11.278], [4.708, 5.63, 11.308], [1.628, 7.852, 11.301], [1.513, 5.767, 11.307], [4.764, 0.602, 11.392], [4.79, 2.639, 11.471], [4.718, 7.558, 11.515], [5.075, 4.588, 13.226], [5.085, 10.085, 13.283], [1.048, 6.05, 13.24], [1.052, 1.417, 13.353], [3.013, 8.221, 13.412], [3.04, 3.069, 13.57], [5.283, 7.263, 14.288], [0.905, 9.09, 14.671], [5.182, 2.186, 14.698], [0.945, 3.892, 14.696], [3.114, 5.72, 14.673], [3.072, 0.419, 14.701], [3.098, 8.17, 16.011], [5.197, 4.836, 16.022], [0.98, 6.552, 16.014], [0.969, 1.347, 16.073], [5.155, 9.95, 16.135], [3.089, 3.134, 16.14], [3.046, 5.619, 17.422], [5.166, 2.191, 17.466], [0.97, 8.98, 17.407], [5.153, 7.322, 17.401], [0.952, 3.912, 17.468], [3.041, 0.549, 17.496], [0.971, 6.494, 18.783], [3.064, 3.089, 18.852], [5.171, 9.932, 18.846], [3.082, 8.241, 18.794], [5.158, 4.826, 18.792], [0.977, 1.439, 18.928], [0.938, 3.927, 20.209], [3.063, 0.473, 20.241], [5.137, 7.334, 20.148], [3.052, 5.577, 20.176], [5.126, 2.239, 20.236], [0.959, 8.996, 20.169]]}, "structure_relaxed_in_r2scan": {"lattice_angstrom": [[6.291, 0.0, 0.0], [0.0, 10.195, 0.0], [2.479, 0.953, 38.991]], "species": ["Ir", "Ir", "Ir", "Ta", "Ta", "Ta", "Ir", "Ir", "Ir", "Ir", "Ir", "Ir", "Ir", "Ta", "Ir", "Ta", "Ta", "Ga", "Ga", "Ga", "Ga", "N", "N", "N", "N", "N", "N", "N", "N", "Al", "Al", "Al", "Al", "Ga", "Ga", "Ga", "Ga", "N", "N", "N", "N", "N", "Al", "N", "N", "N", "Al", "Al", "Al", "N", "Ga", "N", "N", "Ga", "Ga", "Ga", "N", "Al", "N", "Al", "N", "Al", "N", "Al", "N", "Ga", "N", "Ga", "N", "Ga", "N", "Ga", "N", "Al", "N", "Al", "N", "Al", "N", "Al", "N", "Ga", "N", "Ga", "N", "Ga", "N", "Ga", "N", "Al", "N", "Al", "N", "Al", "N", "Al", "N", "Ga", "N", "Ga", "N", "Ga", "N", "Ga", "N", "Al", "N", "Al", "N", "Al", "N", "Al", "N", "Ga", "N", "Ga", "N", "Ga", "N", "Ga", "N", "Al", "N", "Al", "N", "Al", "N", "Al", "N", "Ga", "N", "Ga", "N", "Ga", "N", "Ga", "N", "Al", "Al", "Al", "Al", "N", "N", "N", "N", "N", "Ga", "N", "Ga", "N", "Ga", "N", "Ga", "Al", "N", "Al", "N", "N", "Al", "Al", "N", "Ga", "N", "N", "Ga", "N", "N", "Ga", "Ga", "Ir", "Ta", "Ta", "Ir", "Ir", "Ga", "Ir", "Ir", "Ir", "Ir", "Ir", "Ir", "Ta", "Ta", "Ir", "Ta", "Ir", "Ir", "Ir", "Ir", "Ir", "Ir", "Ir", "Ir", "Ta", "Ta", "Ta", "Ir", "Ir", "Ir", "Ir", "Ir", "Ir", "Ir", "Ir", "Ir"], "cartesian_positions_angstrom": [[4.783, 5.633, -17.493], [2.749, 8.978, -17.384], [0.545, 2.258, -17.361], [0.52, 7.235, -17.367], [2.732, 3.986, -17.353], [4.786, 0.542, -17.306], [2.658, 6.405, -16.172], [0.554, 4.743, -16.142], [0.567, 9.597, -16.053], [2.684, 1.517, -16.048], [4.635, 8.084, -15.522], [4.905, 2.967, -15.466], [2.551, 3.969, -14.648], [2.845, 9.625, -14.623], [0.718, 7.147, -14.604], [0.359, 1.398, -14.559], [4.757, 5.58, -14.468], [0.39, 3.774, -13.396], [5.919, 8.872, -13.362], [3.486, 2.273, -13.233], [2.745, 7.312, -13.187], [3.301, 5.464, -13.116], [6.197, 5.682, -13.103], [3.177, 0.429, -13.034], [6.214, 0.551, -12.945], [0.062, 3.325, -11.43], [3.092, 8.218, -11.434], [3.229, 3.115, -11.422], [6.203, 8.384, -11.377], [3.179, 5.0, -11.32], [3.14, 10.124, -11.278], [6.281, 5.214, -11.259], [6.279, 0.059, -11.169], [1.607, 2.543, -10.528], [4.797, 2.551, -10.485], [1.504, 7.655, -10.492], [4.672, 7.633, -10.484], [1.604, 5.691, -10.438], [4.696, 5.684, -10.394], [1.594, 0.587, -10.378], [4.689, 0.594, -10.357], [1.592, 3.207, -8.678], [1.581, 5.102, -8.624], [4.743, 3.21, -8.651], [1.555, 8.306, -8.655], [4.693, 8.303, -8.645], [4.719, 5.102, -8.598], [1.577, 10.205, -8.582], [4.707, 10.2, -8.574], [0.007, 5.681, -7.716], [3.158, 2.546, -7.742], [3.143, 5.675, -7.706], [6.291, 0.584, -7.696], [0.022, 2.549, -7.734], [3.128, 7.636, -7.73], [6.275, 7.644, -7.732], [3.142, 0.584, -7.684], [3.144, 0.006, -5.886], [3.142, 8.306, -5.91], [3.144, 5.103, -5.896], [3.147, 3.208, -5.916], [0.0, 0.008, -5.89], [-0.002, 8.307, -5.911], [0.002, 5.106, -5.899], [0.004, 3.211, -5.912], [1.573, 7.647, -4.994], [1.573, 5.681, -4.994], [1.573, 2.55, -4.994], [1.573, 0.584, -4.994], [4.718, 7.647, -4.994], [4.718, 5.681, -4.994], [4.718, 2.55, -4.994], [4.718, 0.584, -4.994], [4.718, 0.012, -3.178], [4.718, 8.314, -3.178], [4.718, 5.109, -3.178], [4.718, 3.217, -3.178], [1.573, 0.012, -3.178], [1.573, 8.314, -3.178], [1.573, 5.109, -3.178], [1.573, 3.217, -3.178], [3.145, 7.647, -2.27], [3.145, 5.681, -2.27], [3.145, 2.55, -2.27], [3.145, 0.584, -2.27], [0.0, 7.647, -2.27], [0.0, 5.681, -2.27], [0.0, 2.55, -2.27], [0.0, 0.584, -2.27], [0.0, 0.012, -0.454], [0.0, 8.314, -0.454], [0.0, 5.109, -0.454], [0.0, 3.217, -0.454], [3.145, 0.012, -0.454], [3.145, 8.314, -0.454], [3.145, 5.109, -0.454], [3.145, 3.217, -0.454], [4.718, 7.647, 0.454], [4.718, 5.681, 0.454], [4.718, 2.55, 0.454], [4.718, 0.584, 0.454], [1.573, 7.647, 0.454], [1.573, 5.681, 0.454], [1.573, 2.55, 0.454], [1.573, 0.584, 0.454], [1.573, 0.012, 2.27], [1.573, 8.314, 2.27], [1.573, 5.109, 2.27], [1.573, 3.217, 2.27], [4.718, 0.012, 2.27], [4.718, 8.314, 2.27], [4.718, 5.109, 2.27], [4.718, 3.217, 2.27], [0.0, 7.647, 3.178], [0.0, 5.681, 3.178], [0.0, 2.55, 3.178], [0.0, 0.584, 3.178], [3.145, 7.647, 3.178], [3.145, 5.681, 3.178], [3.145, 2.55, 3.178], [3.145, 0.584, 3.178], [3.145, 0.012, 4.994], [3.145, 8.314, 4.994], [3.145, 5.109, 4.994], [3.145, 3.217, 4.994], [0.0, 0.012, 4.994], [0.0, 8.314, 4.994], [0.0, 5.109, 4.994], [0.0, 3.217, 4.994], [1.571, 7.651, 5.909], [1.573, 5.688, 5.901], [1.574, 2.549, 5.899], [1.576, 0.586, 5.908], [4.721, 7.646, 5.895], [4.716, 5.686, 5.899], [4.718, 2.548, 5.891], [4.717, 0.588, 5.899], [4.718, 10.2, 7.71], [4.71, 5.112, 7.711], [1.587, 10.205, 7.726], [1.571, 5.111, 7.712], [4.723, 3.218, 7.704], [4.727, 8.308, 7.712], [1.581, 3.213, 7.72], [1.573, 8.309, 7.741], [6.289, 0.583, 8.606], [6.287, 2.538, 8.596], [6.285, 5.691, 8.603], [3.164, 7.633, 8.614], [3.164, 0.589, 8.638], [3.166, 2.544, 8.613], [3.138, 5.678, 8.628], [6.28, 7.649, 8.651], [0.02, 10.222, 10.416], [6.307, 3.22, 10.408], [6.254, 5.102, 10.4], [3.236, 8.337, 10.412], [3.193, 3.222, 10.434], [3.178, 10.224, 10.484], [3.131, 5.115, 10.462], [6.25, 8.332, 10.494], [1.61, 2.536, 11.214], [1.576, 0.61, 11.256], [4.708, 5.627, 11.293], [1.624, 7.844, 11.286], [1.513, 5.758, 11.289], [4.766, 0.611, 11.38], [4.783, 2.643, 11.48], [4.725, 7.541, 11.547], [5.083, 4.585, 13.234], [5.062, 10.095, 13.276], [1.058, 6.063, 13.224], [1.027, 1.444, 13.352], [2.987, 8.226, 13.376], [3.017, 3.081, 13.603], [5.294, 7.284, 14.213], [0.879, 9.07, 14.712], [5.176, 2.182, 14.681], [0.925, 3.943, 14.718], [3.116, 5.745, 14.692], [3.055, 0.39, 14.709], [3.095, 8.193, 15.99], [5.193, 4.872, 16.06], [0.963, 6.601, 16.007], [0.96, 1.412, 16.07], [5.152, 9.998, 16.164], [3.09, 3.197, 16.158], [3.01, 5.621, 17.45], [5.131, 2.169, 17.473], [0.945, 8.939, 17.385], [5.139, 7.282, 17.425], [0.92, 3.888, 17.48], [2.993, 0.521, 17.48], [0.982, 6.582, 18.812], [3.066, 3.159, 18.859], [5.17, 9.995, 18.853], [3.089, 8.322, 18.78], [5.172, 4.949, 18.813], [0.983, 1.528, 18.937], [0.904, 3.912, 20.23], [3.034, 0.466, 20.23], [5.094, 7.342, 20.175], [3.034, 5.524, 20.207], [5.088, 2.206, 20.238], [0.922, 9.001, 20.13]]}}], "notes_on_the_results": {"notes": ["the search could add or remove atoms at the chemical potentials given, as if from a reservoir, and the interface energy includes what that gained; had the two crystals been their only source, with pure elements left over or the alloy's proportions shifted, the same cells would give 2.88 J/m², or less if those elements reacted in turn"]}, "run_times": ["structure search with the learned potential PET-MAD (205 atoms): 741 s on 16 vCPUs (AMD EPYC).", "r²SCAN relaxation in our DFT code (205 atoms): 266 s on 16 vCPUs (AMD EPYC).", "r²SCAN single point in our DFT code (205 atoms): 2,242 s on 16 vCPUs (AMD EPYC)."]}